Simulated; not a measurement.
{"step": "CH3CH(CH3)CH3* → CH3C(CH3)CH3* + H*", "face": "RuAl(100)", "about": "Part of a network of reactions for the thermal atomic layer deposition of RuAl on itself. The slab was cut from the crystal at rev-vdW-DF2's lattice (a = 2.993 Å), and is 8.8 Å thick, with its lowest 57% of atoms held and Al outermost. In rev-vdW-DF2 it had the lowest surface energy of 8 endings of 5 low-index faces that aren't polar, each in its smallest cell, at chemical potentials midway between those of the film's equilibria with its two neighbouring solids. In rev-vdW-DF2's tests of this slab with Cl, CO and an adatom, a finer k-mesh than the energies' moved an energy of adsorption by up to 0.02 eV (0.9%), a wider cell (where the site was the same) by 0.02 eV (0.9%), and more held layers by 0.02 eV (1.2%), where the percentages are of those energies' mean size.", "method": "Plane-wave PAW DFT in our DFT code. rev-vdW-DF2 made the structures and vibrations, from starts that learned potentials proposed, and r²SCAN+rVV10, optB88-vdW and RPBE are single points on those structures. optB88-vdW is close kin to rev-vdW-DF2, so their agreement shows little, and RPBE has no dispersion, so it binds large fragments too weakly. A star marks what is adsorbed. Each fragment is alone in its cell on a clean face, where a film that grows is crowded and rough. Energies are electronic, with no zero-point energy unless they say so. The slab is Al48Ru36, with its lowest 48 atoms held, in a cell of 1.07 nm² by 27.5 Å, with a dipole correction. Its k-mesh is 2×2 shifted for structures and 3×3 for energies, which are extrapolated from a Gaussian smearing of 0.2 eV. Each energy had a search for lower electronic states. rev-vdW-DF2's also tested for a magnet, and the other methods have spin only where it found one. Wavenumbers are with the slab held still, so by the reduced mass the stretch of a bond to one of its atoms is too low, by up to about half where that atom is much the lighter. Reactants and products are each at their lowest found, and apart, from runs that aren't among those timed here. Free molecules and solids were relaxed in rev-vdW-DF2 too, in cells and meshes of their own, and each method has one cutoff for them and the slab. Atoms count as bonded within 1.22 times the sum of their covalent radii plus 0.1 Å, and hollows of different stacking aren't told apart.", "search": "The learned potential PET-MAD began 18 scans and 40 guesses with the bonds half made, and refined the lowest, which it also tried at 24 other places. Another learned potential climbed from 32 copies of the lowest tops. DFT tried 1 of the lowest paths, and a lower one may exist. Moves between sites and conformers are taken to be faster than the step. One calculator jumped between all these structures, which is the likely cause of any warning on its trajectory's energy.", "known_errors": ["Against 15 barriers of small molecules on Ru, Rh, Ir and NiAl, derived from measurements (three are those of functionals that match molecular beams, one of them RPBE), the mean absolute error was 0.41 eV (46% of the mean size) in rev-vdW-DF2, 0.50 (55%) in r²SCAN+rVV10, 0.35 (39%) in optB88-vdW and 0.16 (18%) in RPBE. On average rev-vdW-DF2 put the 7 from the gas 0.56 eV (77%) too low, the 5 splittings on the surface 0.29 eV (31%) too low and the 3 recombinations 0.28 eV (22%) too high. In rev-vdW-DF2, 29 differences between them of over 0.2 eV (0.87 on average) were 58% off, and 86% had the right sign. So rev-vdW-DF2 missed our pass mark (0.2 eV and 25%, with differences under 50% off and 85% right in sign). RPBE met it. Trends between faces are barely tested. No measured case had a halogen, a precursor or a large ligand, or was on Mo or a silicide.", "A random 162 steps were searched again on PET-MAD alone, about three times as hard and from another seed. In rev-vdW-DF2 its top was over 0.1 eV lower (about 14% of a typical barrier) in 24, and that much higher in 11. Only 10 of the lower ones were converged saddles that lead to the products, and those were at most 0.5 eV lower.", "As a test of the program alone, VASP made r²SCAN+rVV10 single points on the same structures for 1099 steps of smaller fragments without spin. Its barriers differed from our DFT code's by a mean 0.004 eV (0.6% of their mean size), and by at most 0.03."], "outcome": "The top is a saddle that was converged on DFT's forces, with a negative curvature along its mode. DFT relaxations from its two sides gave the structures before and after it. Those could stop at 0.05 eV/Å, so either may be a shelf and no true minimum.", "top_above_the_reactants_eV": {"rev-vdW-DF2": 1.56, "r²SCAN+rVV10": 1.61, "optB88-vdW": 1.65, "RPBE": 1.98, "range": "0.42 eV, 25% of their mean size (0.09 eV without RPBE)"}, "top_above_the_free_molecule_eV": {"rev-vdW-DF2": 1.19, "r²SCAN+rVV10": 1.23, "optB88-vdW": 1.2, "RPBE": 2.11, "range": "0.92 eV, 64% of their mean size (0.04 eV without RPBE)", "signs": "agree"}, "reaction_energy_eV": {"rev-vdW-DF2": 0.14, "r²SCAN+rVV10": 0.38, "optB88-vdW": 0.06, "RPBE": 0.42, "range": "0.36 eV, 144% of their mean size (0.32 eV without RPBE)", "signs": "agree"}, "rates": {"about": "By transition-state theory, at kT/h over the highest in free energy of the top and the two sides, with no tunnelling, diffusion or count of equivalent paths. Where two fragments meet, a constant is per site, and is to be multiplied by both coverages. The adsorbate's atoms vibrate harmonically on a rigid slab, with imaginary modes and those under 50 cm⁻¹ raised to that, which understates the entropy of what is loosely bound.", "°C": [200, 300, 400], "forward": {"rev-vdW-DF2_zero_point_change_to_the_top_eV": -0.18, "rev-vdW-DF2_prefactor_over_the_top_at_300_°C_per_s": "3.6e+11", "log10_rate_constant_per_s": {"rev-vdW-DF2": [-3.2, -0.6, 1.3], "r²SCAN+rVV10": [-3.7, -1.0, 0.9], "optB88-vdW": [-4.1, -1.4, 0.6], "RPBE": [-7.7, -4.3, -1.9], "range": [4.5, 3.7, 3.2], "range_without_RPBE": [0.9, 0.8, 0.7]}}, "backward": {"rev-vdW-DF2_zero_point_change_to_the_top_eV": -0.02, "rev-vdW-DF2_prefactor_over_the_top_at_300_°C_per_s": "1.4e+13", "log10_rate_constant_per_s": {"rev-vdW-DF2": [-1.8, 0.8, 2.7], "r²SCAN+rVV10": [0.2, 2.5, 4.1], "optB88-vdW": [-3.6, -0.6, 1.4], "RPBE": [-3.3, -0.4, 1.7], "range": [3.8, 3.1, 2.7], "range_without_RPBE": [3.8, 3.1, 2.7]}}, "from_the_gas": {"about": "Of an ideal gas that is trapped at every collision, and then either leaves or takes this step, on 15 sites a nm².", "collisions_per_site_and_s_at_10_Pa": [11000.0, 9600.0, 8900.0], "log10_chance_per_collision": {"rev-vdW-DF2": [-14.8, -12.7, -11.2], "r²SCAN+rVV10": [-15.2, -13.0, -11.5], "optB88-vdW": [-14.9, -12.8, -11.2], "RPBE": [-24.5, -20.7, -18.0], "range": [9.7, 8.0, 6.8], "range_without_RPBE": [0.4, 0.3, 0.3]}}}, "in_rev-vdW-DF2": {"apart": {"CH3CH(CH3)CH3*": "no bond to the slab", "CH3C(CH3)CH3*": "C to 1 Al", "H*": "H to 1 Al"}, "along_the_path": {"before": {"eV_against_the_top_on_the_structures_mesh": -1.55, "parting_C5–H6_Å": 1.12, "bonded": "no bond to the slab"}, "top": {"eV_against_the_top_on_the_structures_mesh": 0.0, "parting_C5–H6_Å": 1.59, "bonded": "C to 1 Al; H to 1 Al"}, "after": {"eV_against_the_top_on_the_structures_mesh": -1.31, "parting_C5–H6_Å": 2.76, "bonded": "C to 1 Al; H to 1 Ru"}}, "at_the_top": {"bonds_to_the_slab_Å": {"C5–Al(s)": [2.4], "H6–Al(s)": [1.73]}, "own_bonds_Å": {"C1–C5": 1.52, "C5–C7": 1.52, "C5–C11": 1.54}, "bader_charge_e": -0.69, "bader_charges_e": {"C1": -0.01, "C5": -0.26, "C7": -0.01, "C11": 0.01}, "work_function_eV": {"clean": 3.36, "with_it": 3.19}, "largest_move_of_a_slab_atom_Å": 0.16, "wavenumbers_cm-1": "1280i 29 73 77 169 186 207 220 249 292 370 375 425 764 800 919 924 931 973 985 1098 1168 1194 1327 1331 1361 1406 1416 1424 1437 1439 1446 1573 2847 2868 2874 2922 2927 2938 2949 2957 2977", "structure_Å": "C1 0.00 0.00 2.88; H2 0.35 1.00 2.57; H3 -1.03 -0.14 2.51; H4 -0.08 0.01 3.99; C5 0.94 -1.10 2.41; H6 0.24 -1.24 0.99; C7 0.46 -2.46 2.89; H8 1.14 -3.27 2.55; H9 -0.56 -2.69 2.53; H10 0.42 -2.50 3.99; C11 2.35 -0.83 2.97; H12 2.30 -0.84 4.08; H13 2.75 0.15 2.67; H14 3.07 -1.60 2.67; Al(s) 1.71 -0.94 0.14"}}, "notes": ["In RPBE the reactant lies above the free molecule at this structure, so that method's rates here mean little.", "No barrier was sought between the gas and its adsorbed state."], "run_times": ["a search for a fragment's poses with the learned potential PET-MAD (98 atoms): 631 s on 16 vCPUs (AMD EPYC).", "a search for a step's saddles with the learned potential PET-MAD (98 atoms): 947 s on 16 vCPUs (AMD EPYC).", "rev-vdW-DF2 search for a saddle and its ends in our DFT code, with the learned potential PET-MAD choosing the steps (98 atoms): 472 s on 16 vCPUs (AMD EPYC).", "rev-vdW-DF2 relaxation of a slab in our DFT code (84 atoms): 28 s on 16 vCPUs (AMD EPYC).", "rev-vdW-DF2 single point on a slab in our DFT code, with a search for lower electronic states, 3 runs (84 to 98 atoms): 16 to 350 s each on 16 vCPUs (AMD EPYC).", "r²SCAN+rVV10 single point on a slab in our DFT code, with a search for lower electronic states, 2 runs (84 to 98 atoms): 105 to 166 s each on 16 vCPUs (AMD EPYC).", "optB88-vdW single point on a slab in our DFT code, with a search for lower electronic states, 2 runs (84 to 98 atoms): 30 to 61 s each on 16 vCPUs (AMD EPYC).", "RPBE single point on a slab in our DFT code, with a search for lower electronic states, 2 runs (84 to 98 atoms): 25 to 41 s each on 16 vCPUs (AMD EPYC).", "searches for saddles and their ends with a learned potential, and not DFT (98 atoms): 19 s on one shared H100.", "rev-vdW-DF2 force constants of an adsorbate by finite differences in our DFT code, 3 runs (98 atoms): 385 to 576 s each on 16 vCPUs (AMD EPYC)."]}